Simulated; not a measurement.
{"formula": "FePd9Cu2", "space_group": "P4/mmm", "property": "altermagnetism and spin splitting", "method": {"name": "r²SCAN", "program": "dft", "known_error": "Its classing of a given order agreed with a second analysis for all 137 antiferromagnets in our tests, so it is as sure as the calculated order and structure."}, "notes": ["These values belong to the calculated collinear order, which may well not be the real one, and another order would have others.", "The remaining notes are on the crystal's structure and ground state.", "r²SCAN puts the magnetic metals Cr, Fe and Co too low in energy beside many of their compounds, so one that has been made can seem unstable, most of all where that element is among its competing phases.", "r²SCAN can give a metal moments that are too large, or that the real one lacks, and can choose the wrong order."], "caution": "The crystal's structure or ground state is in some doubt; see the notes after the results.", "values": {"is_altermagnet": false, "largest_spin_moment_within_a_sphere_μB": 3.57}, "structure": {"cell": {"a": 3.859, "c": 11.472}, "sites": [["Fe", "1a", 0, 0, 0], ["Pd", "1c", 0.5, 0.5, 0], ["Pd", "2e", 0, 0.5, 0.5], ["Pd", "2h", 0.5, 0.5, 0.3328], ["Pd", "4i", 0, 0.5, 0.1656], ["Cu", "2g", 0, 0, 0.3345]], "relaxed_in": "r²SCAN", "starting_structure": "a calculated one from the Alexandria database"}, "ground_state": {"method": "r²SCAN", "program": "dft", "energy_above_hull_meV_per_atom": 25, "magnetic_order": "antiferromagnetic", "kind_of_order_is_decided_in_this_method": false}, "notes_on_the_results": {"notes": ["In the calculated order, spins are parallel out to 10.91 Å, and opposed in all of the Fe–Fe pairs at 11.47 Å and in none at 11.58 Å. The real crystal's pattern can be another.", "It isn't an altermagnet, since a translation takes one spin's atoms to the other's, which makes the two spins' bands the same at every k-point. None of the orders that were searched is one.", "The remaining notes are on the crystal's structure and ground state.", "The magnetic order is undecided, since the lowest states are too close to rank with confidence."]}}